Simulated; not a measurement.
{"formula": "Al2Te2Se", "space_group": "Imm2", "property": "surface energy and band edges", "of": {"face": "(0 1 0)", "termination": "AlTe, with Se at 1.89 Å beneath it as cut"}, "method": {"name": "r²SCAN+rVV10 on a slab, with HSE06 for the band edges that are marked so", "program": "dft", "known_error": "In our tests on ten faces, ionisation energies were on average 0.4 eV off in HSE06 and 0.8 in r²SCAN, and up to 1.1 and 1.7 too low (MgO), and seven faces' affinities 0.3 and 0.4 eV off on average, and up to 0.9 and 1.2; the surface energy is untested."}, "notes": ["The band edges are the crystal's own, and leave out the face's states in the gap.", "The cut breaks 8.2 Al–Te (2.65 Å) bonds per nm², for the two new faces together.", "The slab is bare and stoichiometric. A learned potential (PET-OMat) chose its cut and starting positions, from which r²SCAN+rVV10 relaxed it, with its middle held. A reconstruction may have been missed.", "The values leave out spin–orbit coupling.", "The remaining notes are on the crystal's structure and ground state.", "The gap in r²SCAN+rVV10 is typically 20 to 30% too narrow, by our tests."], "structure": {"cell": {"a": 4.132, "b": 12.202, "c": 5.91}, "sites": [["Al", "4d", 0, 0.1529, 0], ["Te", "4d", 0, 0.3427, 0.2169], ["Se", "2a", 0, 0, 0.2362]], "relaxed_in": "r²SCAN+rVV10", "starting_structure": "a calculated one, made by putting other elements into a structure from the Materials Project or the Crystallography Open Database and relaxing it with the learned potential PET-OMat", "slab": {"atoms": 20, "thickness_A": 24.4, "surface_cell": {"a": 4.13, "b": 5.91, "gamma": 90.0}}}, "values": {"surface_energy_J_per_m2": 0.59, "ionisation_energy_eV": 6.03, "electron_affinity_eV": 3.8, "ionisation_energy_hse06_eV": 6.37, "electron_affinity_hse06_eV": 3.67, "gap_at_face_eV": 2.11, "empty_surface_states_below_conduction_bottom_eV": 0.12, "tensile_surface_stress_averaged_over_directions_N_per_m": 0.5, "outer_atoms_move_out_from_slab_middle_A": {"Al": -0.35, "Te": 0.64}}, "ground_state": {"method": "r²SCAN+rVV10", "program": "dft", "energy_above_hull_meV_per_atom": 22, "magnetic_order": "none"}, "run_times": {"this_property": ["The learned potential PET-OMat, first guess at the structure, which DFT may not use (5 atoms): 10 s on 4 vCPUs (AMD EPYC).", "The learned potential PET-OMat, screening and relaxations of candidate slabs, 3 runs (at most 128 atoms): from 24 s (1 face) to 3.0 min (14 faces) on 16 vCPUs (AMD EPYC), summing to 3.9 min.", "r²SCAN+rVV10 relaxation in a fixed cell, 2 runs (9 k-points, cell with vacuum): 49 s (25 atoms, 6 steps) and 83 s (20 atoms, 5 steps) on 4 vCPUs.", "r²SCAN+rVV10 relaxation in a fixed cell, 4 runs (cell with vacuum): from 13 s (15 atoms, 12 k-points, 5 steps) to 43 s (35 atoms, 9 k-points, 5 steps) on 16 vCPUs, summing to 1.8 min.", "r²SCAN+rVV10 single point, 9 runs: from 10 s (5 atoms, 112 k-points) to 55 s (20 atoms, 20 k-points, cell with vacuum) on 4 vCPUs, summing to 4.2 min.", "r²SCAN+rVV10 single point, 3 runs (cell with vacuum): from 16 s (25 atoms, 9 k-points) to 33 s (35 atoms, 16 k-points) on 16 vCPUs (Intel Xeon), summing to 73 s.", "r²SCAN+rVV10 single point with band energies, 3 runs (cell with vacuum): from 34 s (20 atoms, 20 k-points, bands at 33 k-points) to 92 s (35 atoms, 16 k-points, bands at 18 k-points) on 16 vCPUs (Intel Xeon), summing to 3.4 min.", "r²SCAN+rVV10 single point with band energies, 2 runs (5 atoms, bands at 1 k-point): 8 s (48 k-points) and 11 s (72 k-points) on 4 vCPUs (Intel Xeon).", "HSE06 single point with band energies (5 atoms, 72 k-points, bands at 2 k-points): 17 s on 16 vCPUs (AMD EPYC).", "HSE06 single point, 3 runs (9 k-points, cell with vacuum): from 21 s (15 atoms) to 87 s (25 atoms) on 16 vCPUs (Intel Xeon), summing to 3.0 min.", "Together these used 4.1 vCPU-hours.", "These runs were for 3 cuts of its faces together."]}}